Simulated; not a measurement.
{"formula": "Y3In3USe8", "space_group": "R-3m", "property": "refractive index and optical absorption", "method": {"name": "r²SCAN+rVV10 by independent particles, moved to HSE06's gap, without excitons, local fields, phonons or spin–orbit coupling", "program": "dft", "known_error": "We have no test on magnets, and in our tests on 54 other crystals with direct gaps over 1.2 eV, it missed the refractive index measured below the gap by 3% on average."}, "notes": ["Spin–orbit coupling, which is left out, splits a partly filled f shell, and may change the gap and this spectrum markedly.", "The onsets share the error of HSE06's gap. We have no test on such magnets, and in our tests on four magnetic dioxides of actinides HSE06 missed the measured gap by 0.3 eV on average.", "The remaining notes are on the crystal's structure and ground state.", "A partly filled 5f shell has several states in r²SCAN, and a calculation can end in one that is up to 0.1 eV per atom above the lowest, with another gap and another ranking of the magnetic orders.", "The ground state's moments on uranium are the spins alone, without the orbital moments that spin–orbit coupling brings. The real moments on uranium, and their order, may be quite different, or they may vanish.", "r²SCAN puts the filled 5f levels of uranium too high and the empty ones too low, so the real gap may be much wider than r²SCAN's.", "r²SCAN+rVV10 can choose the wrong magnetic order, or give one to a crystal that really has none."], "caution": "Some of these results are doubtful; see the notes after them.", "values": {"refractive_index_at_long_wavelengths": 2.7, "electronic_permittivity": 7.27, "refractive_index_at_589_nm": 2.95, "refractive_index_at_589_nm_by_polarisation": {"across c": 2.92, "along c": 3.01}, "birefringence_at_long_wavelengths": 0.071, "birefringence_at_589_nm": 0.098, "abbe_number": null, "onset_of_direct_absorption_at_1_per_μm_eV": 1.67, "onset_above_band_gap_eV": 0.55, "onset_of_direct_absorption_at_10_per_μm_eV": 3.08, "direct_absorption_at_589_nm_per_μm": 1.5, "efficiency_of_an_ideal_solar_cell_0.5_μm_thick_by_direct_absorption_percent": 18.3}, "structure": {"cell": {"a": 8.224, "c": 22.948}, "sites": [["Y", "9d", 0.5, 0, 0.5], ["In", "9e", 0.5, 0, 0], ["U", "3b", 0, 0, 0.5], ["Se", "6c", 0, 0, 0.2364], ["Se", "18h", 0.1655, 0.8345, 0.5696]], "relaxed_in": "r²SCAN+rVV10", "starting_structure": "a calculated one from the Alexandria database"}, "ground_state": {"method": "r²SCAN+rVV10", "program": "dft", "energy_above_hull_meV_per_atom": 58, "magnetic_order": "antiferromagnetic"}, "notes_on_the_results": {"notes": ["Every transition is moved up by 0.74 eV, which makes the least direct gap 1.28 eV, as in HSE06. The band gap in HSE06 is 1.12 eV, and without phonons nothing is absorbed between the two.", "The transition across r²SCAN+rVV10's least direct gap is forbidden or nearly so: its Kane energy 2|p|²/m is under 0.01 eV. The first transition at that point whose mean Kane energy is 1 eV or more lies 1.43 eV higher.", "Direct absorption that is under 1 per μm, but can still matter in a thick piece, begins at the least direct gap of 1.28 eV.", "Some polarisation reaches 1 per μm at 1.51 eV, and at 1.73 eV all of them do, a spread of 0.22 eV. By axis, it is first reached at 1.68 eV across c and 1.51 eV along c.", "Up to 8 eV, the mean ε₂, smoothed by 0.1 eV, has peaks of 0.55 at 1.8 eV and 14 at 4.6 eV.", "Light of 589 nm lies above the direct gap, so the index there is the real part of a complex one, which we haven't tested and which can change fast with the wavelength. The mean index rises by 0.1755 from 656 to 486 nm, for an Abbe number of 11.1, which doesn't count, since the crystal absorbs at or near those wavelengths.", "Sunlight (AM1.5G) offers 43.8 mA/cm² above the band gap of 1.12 eV, of which a film 500 nm thick on a mirror, with no reflection at its front, absorbs 24.5 by direct transitions. With only the radiative loss of a perfect absorber with that gap, a film's efficiency would be 18.3%. That is as uncertain as the absorption near the edge.", "The shift exceeds the gap that it corrects, so the strength of the absorption near the edge is uncertain. Where that absorption is strong, the index is uncertain too, even at long wavelengths. In a magnet one shift for all transitions is crude, and those within an ion's own shell, which colour many such crystals, are missing. Its magnetic order, with its orbitals, has less symmetry than the given structure, and so adds to any difference between polarisations. Domains, or warmth, would average that part out. With uranium, spin–orbit coupling could lower the edge by anything from almost nothing to about 1.2 eV, and no value from this spectrum is corrected for that. If p, d or f levels of uranium form a band edge, spin–orbit coupling mixes them, which can brighten a weak or forbidden transition, though not one that parity forbids, and can shrink the spread between polarisations. r²SCAN+rVV10 misplaces the f levels of uranium, so the transitions from or to them are unreliable.", "The order of its spins splits polarisations that the given structure makes alike, so the spread of the onsets is unsure, and the birefringence may owe something to that order.", "The remaining notes are on the crystal's structure and ground state.", "A distortion to a lower symmetry strains the crystal by up to 0.3%, which is averaged out in the structure that is given.", "The ground state's band edges weren't searched for again with spin–orbit coupling, so its gap with that may be too wide."]}, "run_times": {"this_property": ["HSE06 single point with band energies, 2 runs (30 atoms, 8 k-points, bands at 4 k-points, spin-polarised): 71 min to 2.1 h each on 32 vCPUs (Intel Xeon).", "PBEsol+U single point, 2 runs (30 atoms, 4 k-points, spin-polarised): 47 s to 3.9 min each on 4 vCPUs (Intel Xeon).", "PBEsol+U search for the lowest filling of the orbitals (30 atoms, 4 k-points, spin-polarised, light settings): 5.2 min on 16 vCPUs (Intel Xeon).", "r²SCAN+rVV10 single point with independent-particle optics, with its SCF unconverged, 2 runs (30 atoms, 48 k-points, spin-polarised): 6.8 min (211 empty bands) and 40 min (1 k-point for the optics, 101 empty bands) on 16 vCPUs.", "r²SCAN+rVV10 single point with independent-particle optics, 2 runs (30 atoms, 48 k-points, spin-polarised): 19 min (1 k-point for the optics, 101 empty bands) and 1.8 h (211 empty bands, k·p interpolation between the k-points) on 32 vCPUs (Intel Xeon).", "Together these used 186 vCPU-hours."]}}